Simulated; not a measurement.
{"material": "an amorphous solid of 5.0% Ga, 10.0% Ge, 85.0% Se by atoms", "nominal_atomic_percent": {"Ga": 5.0, "Ge": 10.0, "Se": 85.0}, "how_its_cells_were_made": "A learned potential (a NEP) cooled 6 melts of about 100 atoms (starting temperature 1200 K) at 0.7 K/ps, under 0.3 GPa, and another, PET-MAD, annealed them. VASP, in r²SCAN+rVV10 without spin, then relaxed each glass's atoms and volume at 0 K. The melts were cooled under a load, which was chosen to bring six trial glasses near their measured densities. So fast a quench leaves more disorder than a real glass has, and the composition may really crystallise or unmix.", "cell": "Number 1 of 6. One cell's values scatter about the glass's.", "atoms_in_the_cell": {"Ga": 4, "Ge": 10, "Se": 83}, "structure": {"method": "A learned potential's quench, last relaxed in r²SCAN+rVV10 by our DFT code.", "cubic_cell_side_angstrom": 14.296, "positions_angstrom": {"Ga": [[6.95, 10.62, 8.21], [6.42, 7.24, 9.0], [12.31, 8.62, 0.8], [3.81, 10.36, 10.4]], "Ge": [[2.71, 8.17, 5.73], [1.38, 2.04, 1.54], [1.57, 12.92, 1.62], [8.69, 11.36, 13.96], [9.93, 6.75, 10.27], [4.1, 4.49, 1.24], [14.14, 8.28, 4.57], [9.04, 11.3, 5.66], [8.99, 12.61, 2.93], [5.21, 4.8, 4.0]], "Se": [[11.32, 9.51, 2.78], [13.71, 10.64, 11.02], [7.11, 5.2, 5.37], [0.04, 13.76, 3.29], [5.91, 1.54, 6.31], [13.31, 10.34, 3.73], [6.42, 8.61, 7.07], [5.13, 8.73, 13.26], [14.16, 11.96, 0.14], [2.89, 0.38, 0.69], [4.11, 10.14, 5.66], [5.57, 14.14, 11.5], [13.71, 6.61, 12.94], [0.66, 8.85, 6.75], [10.23, 9.6, 6.91], [10.37, 2.43, 9.15], [0.37, 5.88, 8.0], [4.2, 4.56, 13.16], [1.52, 1.63, 11.32], [7.94, 10.59, 3.64], [12.49, 0.29, 7.11], [2.15, 3.53, 10.18], [13.72, 4.72, 4.52], [10.48, 0.23, 8.33], [2.94, 8.41, 9.35], [3.63, 6.25, 6.88], [11.15, 9.28, 13.12], [11.75, 3.23, 2.08], [9.37, 10.11, 9.06], [9.53, 5.62, 8.24], [1.08, 12.15, 11.67], [7.38, 6.52, 12.71], [12.07, 7.73, 10.12], [12.47, 6.74, 8.0], [3.1, 11.28, 2.37], [5.74, 1.4, 13.28], [2.53, 0.43, 6.92], [9.88, 3.76, 3.38], [12.46, 3.75, 6.26], [8.17, 8.41, 10.51], [6.0, 11.18, 10.29], [5.42, 2.06, 8.5], [7.35, 5.04, 8.94], [10.63, 12.76, 4.64], [8.25, 6.88, 4.19], [9.54, 5.67, 12.37], [8.97, 5.7, 2.3], [6.5, 11.84, 0.41], [0.18, 2.99, 12.82], [8.36, 1.52, 1.62], [11.98, 2.62, 10.87], [12.24, 12.18, 9.99], [11.8, 1.65, 5.34], [0.42, 9.62, 0.6], [4.49, 6.98, 10.42], [2.46, 11.5, 4.67], [2.13, 12.02, 9.44], [6.42, 4.23, 12.58], [5.96, 9.62, 0.98], [1.1, 1.49, 3.83], [7.36, 0.05, 3.17], [4.97, 6.44, 2.28], [1.86, 7.55, 3.59], [3.28, 4.52, 5.36], [3.39, 10.32, 12.8], [3.31, 14.1, 9.05], [6.95, 0.85, 9.91], [9.06, 9.03, 14.24], [4.37, 14.04, 5.7], [8.93, 12.11, 11.69], [5.09, 2.84, 2.61], [10.51, 3.52, 14.29], [10.24, 12.68, 0.9], [12.4, 6.67, 4.15], [1.73, 4.37, 1.51], [7.55, 12.53, 6.95], [13.15, 6.4, 0.92], [0.44, 3.56, 8.45], [11.07, 13.12, 11.78], [1.1, 8.34, 13.01], [13.69, 1.61, 0.24], [7.84, 0.45, 13.91], [10.62, 1.81, 12.7]]}}, "density": {"method": "The volume that VASP's r²SCAN+rVV10 gave after the learned potential's quench.", "known_error": "It was about 4% under the measured density in 32 chalcogenide glasses and films.", "g_per_cm3": 4.3}, "thermal_conductivity": {"method": "Calculated by the harmonic theory of Allen and Feldman, in r²SCAN+rVV10 without spin, by our plane-wave PAW DFT code. That relaxed the cell's atoms again at its volume, to 0.003 eV/Å, and found its force constants by perturbation theory, at 420 eV and Γ. They were interpolated to 4×4×4 wavevectors, with the long-ranged forces of the Born charges. A mode's diffusivity sums its couplings to the others by the heat flux, and we gave that sum's delta function a Gaussian's standard deviation of 0.37 meV, which is four spacings of the lower half of the modes. The modes have Bose–Einstein statistics, and the structure is frozen at every temperature. Anharmonicity, the long free paths of sound waves, any electrons' heat and a film's interfaces are left out.", "known_error": "It usually reads low, and it failed its check on changes. For about 35 chalcogenide glasses and films at room temperature, it gave a median of about 0.75 of the measured value, and 0.6 to 1.15 for eight in ten. Most bulk selenides read about 0.7, as did Ge₂Sb₂Te₅, the best-measured film, while one laboratory's films and two Te-rich glasses mostly read high. It followed the changes among bulk Ge–Ga–Se glasses, but among like tellurides it did worse than assuming none. Other temperatures are unchecked, and many such glasses soften or crystallise below 600 K.", "at_300_k_w_per_m_k": 0.143, "along_x_y_and_z_at_300_k_w_per_m_k": [0.138, 0.129, 0.162], "by_temperature_w_per_m_k": {"100 K": 0.131, "150 K": 0.138, "200 K": 0.141, "250 K": 0.142, "300 K": 0.143, "400 K": 0.144, "500 K": 0.144, "600 K": 0.145}}, "dielectric_response": {"method": "Perturbation theory in r²SCAN+rVV10 by our DFT code, on one shifted k-point, with the ions' part from the harmonic modes at Γ. One soft mode can dominate that part in a cell.", "known_error": "These weren't checked against measurements, and defect levels in a quenched cell's gap can inflate them. In 99 chalcogenide cells the electronic constant was a median 6% above that of a method in VASP, and the static one 9%.", "electronic_dielectric_constant": 7.47, "static_dielectric_constant": 10.8, "mean_born_charges_e": {"Ga": 2.21, "Ge": 2.42, "Se": -0.4}}, "run_times": ["r²SCAN+rVV10 relaxation, perturbation theory with a field and Allen–Feldman sums in our DFT code (97 atoms): 3,168 s on 16 vCPUs (AMD EPYC)."]}